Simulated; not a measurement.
{"material": "KNbO₃/KNb₀.₅Sb₀.₅O₃ on NaNbO₃(001)", "family": "junctions of perovskite oxides", "design": {"substrate": "NaNbO3", "face": "001", "first": "KNbO3", "second": "KNb0.5Sb0.5O3"}, "junction": "KNbO₃/KNb₀.₅Sb₀.₅O₃ on NaNbO₃(001)", "structure": "perovskite", "substrate": "NaNbO₃", "face": "(001)", "method": {"program": "dft", "version": "0.2.0 for most permittivities and relaxations of superlattices", "settings": "PAW at 520 eV. Each layer is relaxed in r²SCAN as a strained bulk crystal. Its band edges are those of a dielectric-dependent hybrid, which is PBE0 with its share of exact exchange set once to the inverse of the layer's electronic permittivity in r²SCAN. r²SCAN adds the shifts from a finer k-mesh and from spin–orbit coupling. The potentials at the atoms of an r²SCAN superlattice line up the two layers, whose middles are held while the interfaces relax, and the barriers are the mean of its two interfaces'."}, "check_against_measurements": {"summary": "The barrier for holes was compared with five measured junctions (Schafranek et al., 2011; Treske et al., 2015; Baniecki et al., 2017; Kim et al., 2019; Hoffmann et al., 2026), which are too few for a verdict. Two of the five are photoemission values that their authors think 0.3 and 0.4 eV too small, and two more junctions were left out since laboratories disagree. Its mean error was 0.58 eV in a value, more than the measured values' mean size of 0.34 eV, and 0.43 eV in a change between two junctions, which beats predicting no change (0.73 eV) only through one of the five. Two barriers calculated as 1.1 eV were measured as 0.16 and 0.30 eV, and one calculated as −0.54 eV as 0.15 eV. HSE06, which hadn't been chosen beforehand, did better on the same five, with 0.37 eV in a value and 0.16 eV in a change. The barrier for electrons did worse than predicting no change, with a mean error of 1.2 eV on six junctions, whose values were derived from valence offsets and gaps, or from tunnelling fits that their authors call underestimates (Kim et al., 2017 and 2019; Cho et al., 2021). Alloys and the gaps are unchecked.", "properties": {"barrier for holes": {"bar": "missed, with too few cases, an error in a change of 0.43 eV, against a bar of 0.35 and 0.73 for predicting no change, and an error in a value of 0.58 eV, against a bar of 0.17", "least_change_taken_as_resolved": "0.75 eV"}}, "failed": {"barrier for electrons": "an error in a change of 0.83 eV, against a bar of 0.13 and 0.27 for predicting no change"}}, "warnings": "An alloy is one small ordered cell, the interfaces are undoped, and the atoms don't vibrate. Whether a layer could be grown, or would relax its strain, separate or take another structure, is untested. Each bulk layer keeps a centre of inversion, so a ferroelectric is calculated unpolarised. The superlattice's free planes can polarise. In five junctions with a titanate, barring their moves in the plane changed the r²SCAN line-up by up to 0.05 eV. Relaxed in the DFT code's r²SCAN, eleven alloys' lattice constants lay from 0.1% below to 0.8% above the interpolated ones, so an alloy's strains can be out by that much. Two B cations in equal amounts are in rock-salt order, whose gap may be far from a random alloy's. The layers share an AO plane at one interface and a BO₂ plane at the other, and the barriers are the mean of the two. Those planes leave no charge even where the cations' valences differ, so any electron gas is left out.", "definitions": "The barrier for electrons is the second layer's conduction edge less the first's, and that for holes is the first's valence edge less the second's. Of the four methods, the last is the result, and the only one that the check against measurements speaks of. The substrate only sets the lattice in the plane. Strain is positive under tension, against a lattice that in an alloy is interpolated linearly between calculated ones.", "barriers_from_the_first_layer_into_the_second_eV": {"r²SCAN": {"electrons": 1.285, "holes": 0.19}, "HSE06": {"electrons": 1.349, "holes": 0.276}, "dielectric-dependent hybrid": {"electrons": 1.471, "holes": 0.571}, "that hybrid with spin–orbit coupling": {"electrons": 1.512, "holes": 0.572}}, "calculated_alignment": "straddling (type I)", "layers": [{"material": "KNbO₃", "is_an_ordered_model_of_an_alloy": false, "strains_along_the_cell_vectors_in_the_plane_percent": [-2.83, -2.83], "principal_strains_in_the_plane_percent": [-2.83, -2.83], "strain_along_the_growth_percent": 1.16, "mean_bonds_A": {"Nb–O": 1.968}, "mean_B_O_B_angles_degrees": {"in the plane": 180.0, "across the plane": 180.0}, "electronic_permittivity_r2scan": 5.61, "share_of_exact_exchange": 0.178, "orbitals_of_the_edges_r2scan": {"valence": {"O 2p": 0.999}, "conduction": {"Nb 4d": 1.0}}, "gap_eV": {"r²SCAN": 2.013, "HSE06": 2.908, "dielectric-dependent hybrid": 3.041, "that hybrid with spin–orbit coupling": 2.996}, "structure_before_relaxing_A": {"symbols": ["O", "O", "O", "O", "O", "O", "O", "O", "O", "O", "O", "O", "Nb", "Nb", "Nb", "Nb", "K", "K", "K", "K"], "cell": [[5.492, 0.0, 0.0], [0.0, 5.492, 0.0], [0.0, 0.0, 8.130897]], "positions": [[1.2357, 1.5103, -0.203301], [3.9817, 1.2357, 0.203301], [1.5103, 4.2563, -0.203301], [4.2563, 3.9817, 0.203301], [0.274561, 0.0, 2.032724], [2.471439, 2.746, 2.032724], [1.2357, 1.5103, 4.26875], [3.9817, 1.2357, 3.862147], [1.5103, 4.2563, 4.26875], [4.2563, 3.9817, 3.862147], [-0.274561, 0.0, 6.098173], [3.020561, 2.746, 6.098173], [0.0, 0.0, 0.0], [2.746, 2.746, 0.0], [0.0, 0.0, 4.065448], [2.746, 2.746, 4.065448], [2.746, 0.0, 2.032724], [0.0, 2.746, 2.032724], [2.746, 0.0, 6.098173], [0.0, 2.746, 6.098173]]}, "structure_after_relaxing_A": {"symbols": ["O", "O", "O", "O", "O", "O", "O", "O", "O", "O", "O", "O", "Nb", "Nb", "Nb", "Nb", "K", "K", "K", "K"], "cell": [[5.492, 0.0, 0.0], [0.0, 5.492, 0.0], [0.0, 0.0, 8.084776]], "positions": [[1.372438, 1.373563, 8.08488], [4.118438, 1.372437, -0.000104], [1.373562, 4.119563, 8.08488], [4.119562, 4.118437, -0.000104], [-0.000127, 0.0, 2.021194], [2.746127, 2.746, 2.021194], [1.372438, 1.373563, 4.042284], [4.118438, 1.372437, 4.042492], [1.373562, 4.119563, 4.042284], [4.119562, 4.118437, 4.042492], [5.492127, -0.0, 6.063582], [2.745873, 2.746, 6.063582], [0.0, 0.0, 0.0], [2.746, 2.746, 0.0], [0.0, 0.0, 4.042388], [2.746, 2.746, 4.042388], [2.746003, 6e-06, 2.021194], [-3e-06, 2.746006, 2.021194], [2.745997, -6e-06, 6.063582], [3e-06, 2.745994, 6.063582]]}}, {"material": "KNb₀.₅Sb₀.₅O₃", "is_an_ordered_model_of_an_alloy": true, "strains_along_the_cell_vectors_in_the_plane_percent": [-2.43, -2.43], "principal_strains_in_the_plane_percent": [-2.43, -2.43], "strain_along_the_growth_percent": 0.9, "mean_bonds_A": {"Nb–O": 1.966, "Sb–O": 1.962}, "mean_B_O_B_angles_degrees": {"in the plane": 180.0, "across the plane": 180.0}, "electronic_permittivity_r2scan": 4.37, "share_of_exact_exchange": 0.229, "orbitals_of_the_edges_r2scan": {"valence": {"O 2p": 0.999}, "conduction": {"O 2s": 0.218, "O 2p": 0.112, "Nb 4d": 0.335, "Sb 5s": 0.331}}, "gap_eV": {"r²SCAN": 3.489, "HSE06": 4.533, "dielectric-dependent hybrid": 5.083, "that hybrid with spin–orbit coupling": 5.08}, "structure_before_relaxing_A": {"symbols": ["O", "O", "O", "O", "O", "O", "O", "O", "O", "O", "O", "O", "Nb", "Sb", "Sb", "Nb", "K", "K", "K", "K"], "cell": [[5.492, 0.0, 0.0], [0.0, 5.492, 0.0], [0.0, 0.0, 8.078552]], "positions": [[1.2357, 1.5103, -0.201979], [3.9817, 1.2357, 0.201979], [1.5103, 4.2563, -0.201979], [4.2563, 3.9817, 0.201979], [0.274579, 0.0, 2.019638], [2.471421, 2.746, 2.019638], [1.2357, 1.5103, 4.241255], [3.9817, 1.2357, 3.837297], [1.5103, 4.2563, 4.241255], [4.2563, 3.9817, 3.837297], [-0.274579, 0.0, 6.058914], [3.020579, 2.746, 6.058914], [0.0, 0.0, 0.0], [2.746, 2.746, 0.0], [0.0, 0.0, 4.039276], [2.746, 2.746, 4.039276], [2.746, 0.0, 2.019638], [0.0, 2.746, 2.019638], [2.746, 0.0, 6.058914], [0.0, 2.746, 6.058914]]}, "structure_after_relaxing_A": {"symbols": ["O", "O", "O", "O", "O", "O", "O", "O", "O", "O", "O", "O", "Nb", "Sb", "Sb", "Nb", "K", "K", "K", "K"], "cell": [[5.492, 0.0, 0.0], [0.0, 5.492, 0.0], [0.000139, 0.0, 8.031742]], "positions": [[1.374319, 1.37486, 8.03183], [4.117141, 1.374175, -6.7e-05], [1.374998, 4.117825, 8.031809], [4.11782, 4.11714, -8.8e-05], [-0.000111, 0.00011, 2.008855], [2.746181, 2.74611, 2.007017], [1.371211, 1.371825, 4.015804], [4.12025, 1.37114, 4.015959], [1.371889, 4.12086, 4.015783], [4.120928, 4.120175, 4.015938], [5.49225, -0.00011, 6.022888], [2.745958, 2.74589, 6.024726], [0.0, 0.0, 0.0], [2.746, 2.746, 0.0], [6.9e-05, 0.0, 4.015871], [2.746069, 2.746, 4.015871], [2.746056, -3.4e-05, 2.00793], [1.4e-05, 2.745966, 2.007941], [2.746083, 3.4e-05, 6.023812], [0.000125, 2.746034, 6.023801]]}}], "superlattice": {"thicknesses_A": {"KNb₀.₅Sb₀.₅O₃": 22.1, "KNbO₃": 26.3}, "atoms_held": [1, 3, 6, 8, 11, 14, 17, 20, 23, 26, 29, 31, 34, 36, 39, 42, 45, 48, 51, 53, 56, 59, 63, 66, 70, 73, 76, 79, 82, 85, 89, 92, 95, 98, 102, 105, 108, 111, 115, 118], "structure_before_relaxing_A": {"symbols": ["O", "O", "O", "O", "O", "O", "O", "O", "O", "O", "O", "O", "O", "O", "O", "O", "O", "O", "O", "O", "O", "O", "O", "O", "O", "O", "O", "O", "O", "O", "O", "O", "O", "Nb", "Nb", "Nb", "Sb", "Sb", "Sb", "Sb", "Sb", "Nb", "Nb", "Nb", "K", "K", "K", "K", "K", "K", "K", "K", "K", "K", "K", "O", "O", "O", "O", "O", "O", "O", "O", "O", "O", "O", "O", "O", "O", "O", "O", "O", "O", "O", "O", "O", "O", "O", "O", "O", "O", "O", "O", "O", "O", "O", "O", "O", "O", "O", "O", "O", "O", "O", "Nb", "Nb", "Nb", "Nb", "Nb", "Nb", "Nb", "Nb", "Nb", "Nb", "Nb", "Nb", "Nb", "K", "K", "K", "K", "K", "K", "K", "K", "K", "K", "K", "K", "K"], "cell": [[5.492, 0.0, 0.0], [0.0, 5.492, 0.0], [0.000382, 0.0, 48.362812]], "positions": [[1.37418, 1.37486, 8.8e-05], [1.374319, 1.37486, 8.03183], [1.374458, 1.37486, 16.063572], [4.11728, 1.374175, 8.031675], [4.117419, 1.374175, 16.063417], [1.374859, 4.117825, 6.7e-05], [1.374998, 4.117825, 8.031809], [1.375137, 4.117825, 16.063551], [4.117959, 4.11714, 8.031654], [4.118098, 4.11714, 16.063396], [5.491889, 0.00011, 2.008855], [5.492028, 0.00011, 10.040597], [0.000167, 0.00011, 18.072339], [2.746181, 2.74611, 2.007017], [2.74632, 2.74611, 10.038759], [2.746459, 2.74611, 18.070501], [1.371211, 1.371825, 4.015804], [1.37135, 1.371825, 12.047546], [1.371489, 1.371825, 20.079288], [4.12025, 1.37114, 4.015959], [4.120389, 1.37114, 12.047701], [4.120528, 1.37114, 20.079443], [1.371889, 4.12086, 4.015783], [1.372028, 4.12086, 12.047525], [1.372167, 4.12086, 20.079267], [4.120928, 4.120175, 4.015938], [4.121067, 4.120175, 12.04768], [4.121206, 4.120175, 20.079422], [0.00025, 5.49189, 6.022888], [0.000389, 5.49189, 14.05463], [2.745958, 2.74589, 6.024726], [2.746097, 2.74589, 14.056468], [2.746236, 2.74589, 22.08821], [0.0, 0.0, -0.0], [0.000139, 0.0, 8.031742], [0.000278, 0.0, 16.063484], [2.746139, 2.746, 8.031742], [2.746278, 2.746, 16.063484], [6.9e-05, 0.0, 4.015871], [0.000208, 0.0, 12.047613], [0.000347, 0.0, 20.079355], [2.746069, 2.746, 4.015871], [2.746208, 2.746, 12.047613], [2.746347, 2.746, 20.079355], [2.746056, 5.491966, 2.00793], [2.746195, 5.491966, 10.039672], [2.746334, 5.491966, 18.071414], [5.492014, 2.745966, 2.007941], [0.000153, 2.745966, 10.039683], [0.000292, 2.745966, 18.071425], [2.746083, 3.4e-05, 6.023812], [2.746222, 3.4e-05, 14.055554], [0.000125, 2.746034, 6.023801], [0.000264, 2.746034, 14.055543], [0.000403, 2.746034, 22.087285], [1.37282, 1.373563, 24.108588], [1.37282, 1.373563, 32.193364], [1.37282, 1.373563, 40.27814], [4.11882, 1.372437, 24.10838], [4.11882, 1.372437, 32.193156], [4.11882, 1.372437, 40.277932], [4.11882, 1.372437, 48.362708], [1.373944, 4.119563, 24.108588], [1.373944, 4.119563, 32.193364], [1.373944, 4.119563, 40.27814], [4.119944, 4.118437, 24.10838], [4.119944, 4.118437, 32.193156], [4.119944, 4.118437, 40.277932], [4.119944, 4.118437, 48.362708], [0.000255, -0.0, 26.129678], [5.492255, -0.0, 34.214454], [5.492255, -0.0, 42.29923], [2.746509, 2.746, 26.129678], [2.746509, 2.746, 34.214454], [2.746509, 2.746, 42.29923], [1.37282, 1.373563, 28.150768], [1.37282, 1.373563, 36.235544], [1.37282, 1.373563, 44.32032], [4.11882, 1.372437, 28.150976], [4.11882, 1.372437, 36.235752], [4.11882, 1.372437, 44.320528], [1.373944, 4.119563, 28.150768], [1.373944, 4.119563, 36.235544], [1.373944, 4.119563, 44.32032], [4.119944, 4.118437, 28.150976], [4.119944, 4.118437, 36.235752], [4.119944, 4.118437, 44.320528], [0.000509, -0.0, 22.08729], [0.000509, -0.0, 30.172066], [0.000509, -0.0, 38.256842], [0.000509, -0.0, 46.341618], [2.746255, 2.746, 30.172066], [2.746255, 2.746, 38.256842], [2.746255, 2.746, 46.341618], [0.000382, -0.0, 24.108484], [0.000382, -0.0, 32.19326], [0.000382, -0.0, 40.278036], [2.746382, 2.746, 24.108484], [2.746382, 2.746, 32.19326], [2.746382, 2.746, 40.278036], [2.746, 2.746, 0.0], [0.000382, -0.0, 28.150872], [0.000382, -0.0, 36.235648], [0.000382, -0.0, 44.320424], [2.746382, 2.746, 28.150872], [2.746382, 2.746, 36.235648], [2.746382, 2.746, 44.320424], [2.746385, 6e-06, 26.129678], [2.746385, 6e-06, 34.214454], [2.746385, 6e-06, 42.29923], [0.000379, 2.746006, 26.129678], [0.000379, 2.746006, 34.214454], [0.000379, 2.746006, 42.29923], [2.746379, 5.491994, 22.08729], [2.746379, 5.491994, 30.172066], [2.746379, 5.491994, 38.256842], [2.746379, 5.491994, 46.341618], [0.000385, 2.745994, 30.172066], [0.000385, 2.745994, 38.256842], [0.000385, 2.745994, 46.341618]]}, "structure_after_relaxing_A": {"symbols": ["O", "O", "O", "O", "O", "O", "O", "O", "O", "O", "O", "O", "O", "O", "O", "O", "O", "O", "O", "O", "O", "O", "O", "O", "O", "O", "O", "O", "O", "O", "O", "O", "O", "Nb", "Nb", "Nb", "Sb", "Sb", "Sb", "Sb", "Sb", "Nb", "Nb", "Nb", "K", "K", "K", "K", "K", "K", "K", "K", "K", "K", "K", "O", "O", "O", "O", "O", "O", "O", "O", "O", "O", "O", "O", "O", "O", "O", "O", "O", "O", "O", "O", "O", "O", "O", "O", "O", "O", "O", "O", "O", "O", "O", "O", "O", "O", "O", "O", "O", "O", "O", "Nb", "Nb", "Nb", "Nb", "Nb", "Nb", "Nb", "Nb", "Nb", "Nb", "Nb", "Nb", "Nb", "K", "K", "K", "K", "K", "K", "K", "K", "K", "K", "K", "K", "K"], "cell": [[5.492, 0.0, 0.0], [0.0, 5.492, 0.0], [0.000382, 0.0, 48.362812]], "positions": [[1.381541, 1.378508, 0.002138], [1.374319, 1.37486, 8.03183], [1.375267, 1.37382, 16.062929], [4.11728, 1.374175, 8.031675], [4.118103, 1.37495, 16.06334], [1.379445, 4.113327, 0.002138], [1.374998, 4.117825, 8.031809], [1.37456, 4.117515, 16.062853], [4.117959, 4.11714, 8.031654], [4.117601, 4.117618, 16.063256], [5.492226, 0.001336, 2.028257], [5.492028, 0.00011, 10.040597], [-0.000167, 0.000241, 18.07857], [2.745866, 2.747066, 2.033168], [2.74632, 2.74611, 10.038759], [2.744767, 2.746116, 18.058503], [1.376779, 1.375958, 4.036125], [1.37135, 1.371825, 12.047546], [1.372621, 1.374688, 20.079018], [4.117405, 1.37718, 4.035895], [4.120389, 1.37114, 12.047701], [4.116317, 1.374256, 20.078837], [1.376232, 4.116835, 4.035999], [1.372028, 4.12086, 12.047525], [1.37237, 4.118037, 20.078765], [4.116606, 4.11698, 4.035818], [4.121067, 4.120175, 12.04768], [4.116303, 4.118714, 20.078744], [0.000493, 5.492141, 6.024031], [0.000389, 5.49189, 14.05463], [2.746566, 2.746562, 6.047651], [2.746097, 2.74589, 14.056468], [2.743808, 2.747211, 22.091334], [-0.002292, 0.000744, -0.065737], [0.000139, 0.0, 8.031742], [0.000243, 8.9e-05, 16.068739], [2.746139, 2.746, 8.031742], [2.746278, 2.746028, 16.055019], [0.00056, 0.000746, 4.002306], [0.000208, 0.0, 12.047613], [-0.001464, 0.000489, 20.0977], [2.746459, 2.746755, 4.072276], [2.746208, 2.746, 12.047613], [2.744451, 2.746537, 20.052675], [2.745785, 5.492662, 2.015715], [2.746195, 5.491966, 10.039672], [2.745944, 5.492309, 18.069297], [5.491754, 2.746908, 2.015962], [0.000153, 2.745966, 10.039683], [-0.000996, 2.746469, 18.069728], [2.74603, 0.000549, 6.032706], [2.746222, 3.4e-05, 14.055554], [0.000237, 2.746175, 6.033071], [0.000264, 2.746034, 14.055543], [-0.001185, 2.746366, 22.099652], [1.37441, 1.376753, 24.115607], [1.37282, 1.373563, 32.193364], [1.367439, 1.366008, 40.280818], [4.115058, 1.376922, 24.11522], [4.11882, 1.372437, 32.193156], [4.12626, 1.366873, 40.28059], [4.115386, 1.382354, 48.365097], [1.374094, 4.116762, 24.11582], [1.373944, 4.119563, 32.193364], [1.366549, 4.125459, 40.280753], [4.114185, 4.117767, 24.115326], [4.119944, 4.118437, 32.193156], [4.125747, 4.125961, 40.280525], [4.112945, 4.114076, 48.364918], [-0.001289, 0.001024, 26.107079], [5.492255, 0.0, 34.214454], [5.492075, 0.000207, 42.315489], [2.745491, 2.746918, 26.151412], [2.746509, 2.746, 34.214454], [2.746746, 2.74645, 42.271165], [1.368656, 1.371289, 28.151436], [1.37282, 1.373563, 36.235544], [1.370515, 1.373786, 44.325645], [4.12156, 1.369513, 28.151581], [4.11882, 1.372437, 36.235752], [4.118826, 1.370755, 44.325753], [1.371197, 4.124352, 28.151307], [1.373944, 4.119563, 36.235544], [1.373627, 4.122269, 44.325718], [4.123806, 4.121333, 28.151493], [4.119944, 4.118437, 36.235752], [4.121941, 4.119065, 44.325931], [-0.001989, 0.000649, 22.088246], [0.000587, 0.000252, 30.167873], [0.000509, 0.0, 38.256842], [0.00011, 0.000922, 46.384556], [2.746162, 2.746237, 30.181803], [2.746255, 2.746, 38.256842], [2.745999, 2.746689, 46.329336], [-0.000808, 0.000681, 24.145681], [0.000382, 0.0, 32.19326], [0.000336, 0.000302, 40.20599], [2.745199, 2.746762, 24.065976], [2.746382, 2.746, 32.19326], [2.746354, 2.746375, 40.341363], [2.743686, 2.746689, 0.097834], [-0.000231, 0.000251, 28.187012], [0.000382, 0.0, 36.235648], [-2e-05, 0.000292, 44.219544], [2.745746, 2.746242, 28.116876], [2.746382, 2.746, 36.235648], [2.746072, 2.746327, 44.429168], [2.74567, 0.000621, 26.131152], [2.746385, 6e-06, 34.214454], [2.746034, 0.00039, 42.298424], [-0.000646, 2.74657, 26.131044], [0.000379, 2.746006, 34.214454], [0.000176, 2.746319, 42.298555], [2.745015, 5.492649, 22.099444], [2.745958, 5.492232, 30.173388], [2.746379, 5.491994, 38.256842], [2.746144, 5.492752, 46.351104], [-0.000343, 2.74621, 30.173228], [0.000385, 2.745994, 38.256842], [-7.7e-05, 2.74656, 46.351262]]}}, "run_times": ["r²SCAN relaxation of a strained layer in the DFT code, 4 runs (20 atoms): 21 to 43 s each on 16 vCPUs (AMD EPYC).", "r²SCAN bands and permittivity of a strained layer in the DFT code, 2 runs (20 atoms): 45 to 67 s each on 16 vCPUs (AMD EPYC).", "r²SCAN, HSE06, dielectric-dependent hybrid and spin–orbit levels of a strained layer in the DFT code, 2 runs (20 atoms): 102 to 129 s each on 16 vCPUs (AMD EPYC).", "r²SCAN relaxation of the superlattice (120 atoms): 153 s on 16 vCPUs (AMD EPYC)."]}